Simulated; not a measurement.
{"formula": "CsCaUBr6", "space_group": "P-31c", "property": "magnetic ordering temperature, exchange couplings and magnons", "method": {"name": "r²SCAN+U (U = 1 eV on uranium) fit to collinear orders' energies, with a classical Monte Carlo", "program": "The DFT code and UppASD 6.0.2", "known_error": "Our tests had too few crystals with such spins to give its error."}, "notes": ["These values belong to the calculated collinear order, which may well not be the real one, and another order would have others.", "The couplings are from the energies of collinear orders, with the relaxed crystal held. 9 runs were made, in cells of up to 36 atoms. The k-meshes have 9 to 18 points.", "The Curie–Weiss temperature is much rougher than an ordering temperature, and can have the wrong sign where couplings compete.", "With the same couplings, quantum spins S would have mean-field and Curie–Weiss temperatures (S + 1)/S times as large as these classical ones.", "With a U the couplings and magnons may still be too strong. Classical spins order too low, which can hide that in the temperature.", "The remaining notes are on the crystal's structure and ground state.", "The ground state's moments on uranium are the spins alone, without the orbital moments that spin–orbit coupling brings. The real moments on uranium, and their order, may be quite different, or they may vanish.", "In our tests on UO₂, CeO₂ and CeF₃, the gap in r²SCAN+U was about 1 to 3 eV too narrow (against the measured gaps in Chen and Kaltsoyannis, J. Phys. Chem. C 126, 11426, 2022; Lukens et al., Chemical Science, 2023; and Itoh et al., Journal of Luminescence, 2009).", "With spin–orbit coupling a gap in r²SCAN+U is usually too narrow, so it needn't be nearer the real one than the gap without.", "r²SCAN+U can choose the wrong magnetic order, or give one to a crystal that really has none."], "caution": "Some of these results are doubtful; see the notes after them.", "values": {"curie_temperature_K": null}, "structure": {"cell": {"a": 7.603, "c": 15.798}, "sites": [["Cs", "2b", 0, 0, 0], ["Ca", "2c", "1/3", "2/3", 0.25], ["U", "2d", "2/3", "1/3", 0.25], ["Br", "12i", 0.0029, 0.3774, 0.1441]], "relaxed_in": "r²SCAN+U (U = 1 eV on uranium)", "starting_structure": "a calculated one from the Alexandria database"}, "ground_state": {"method": "r²SCAN+U", "program": "dft", "energy_above_hull_meV_per_atom": 22, "magnetic_order": "ferromagnetic", "kind_of_order_is_decided_in_this_method": false}, "notes_on_the_results": {"notes": ["Because of the f moments of U, none of the figures below is given as a value.", "They are fitted to E = −Σ J e·e over pairs of unit vectors, so a positive J favours parallel spins. There are 2 couplings, out to 9.0 Å, which take in those of longer bonds. The fit misses the energies by 0.00 meV per spin, where those energies span 0.07 meV per spin. The spins are U 3.0 μB, by the orders' net moments. Spin–orbit coupling is left out, and the functional describes the f moments of U badly, so what follows may be far from the truth.", "The chief couplings in meV, each with the first atom's number of such neighbours: U–U +0.02 (6 at 7.60 Å), 0.00 (6 at 9.04 Å).", "All of one atom's couplings add up to: U +0.10 meV.", "In the model this order is stable against every small turn, so no spiral, canting or other order lies lower.", "In a classical Monte Carlo (UppASD) it orders at 0.25 K, against 0.40 K in mean field. The Curie–Weiss temperature is +0.40 K for these classical spins.", "Magnons, by UppASD's linear spin-wave theory without anisotropy: their band is 0.10 meV wide, and the stiffness D of ħω = Dq² is 0.39 meV Å², the geometric mean of three principal values that run from 0.06 to 0.99. That is an exchange stiffness A of 0.00 pJ/m.", "The remaining notes are on the crystal's structure and ground state.", "The magnetic order is undecided, since the lowest states are too close to rank with confidence. The spins lie 7.6 Å or more apart and hardly couple, so they would be paramagnetic at all but the lowest temperatures."]}, "run_times": {"this_property": ["r²SCAN+U single point, 2 runs (18 atoms, 18 k-points, spin-polarised): 74 s to 2.0 min each on 4 vCPUs (Intel Xeon).", "r²SCAN+U single point, 7 runs (36 atoms, spin-polarised): from 28 s to 67 s (both of those: 9 k-points) on 16 vCPUs (Intel Xeon), summing to 6.0 min.", "UppASD, classical Heisenberg Monte Carlo temperature scan with the model's ground state and spin waves (2 spins and 12 couplings per cell, supercells of some thousands of spins): 38 s on 16 vCPUs (AMD EPYC).", "Together these used 2.0 vCPU-hours."]}}